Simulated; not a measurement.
{"material": "amorphous SiO₂/largely crystalline HfO₂ with an oxide layer of 75% Ga and 25% Ge", "family": "dipole layers between amorphous silica and largely crystalline hafnia", "design": {"dopant": "Ge", "codopant": "Ga", "share": 75}, "added_cations_1e14_per_cm2": {"Ga": 5.44, "Ge": 1.81}, "method": "Learned potentials made this structure. NEP89 quenched the two films, and PET-MAD relaxed them, and then, with every mass set to 25 u, melted the middle of the stack at 5000 K, held it at 3200 K for 4.5 ps, cooled it to 1400 K in 9 ps and then to 100 K, and relaxed it. r²SCAN at 500 eV (PAW, Γ point, dipole correction) then relaxed it for up to 12 steps, towards 0.12 eV/Å. Atoms tagged 0 stayed where the potentials put them, and those tagged 2 moved as one body. The undoped stacks' and crystalline oxides' values were calculated beforehand in the DFT code, with the same PAW files. A threshold shift is the vacuum step of a blank, which is the same stack with a layer of HfO₂, less this stack's.", "check_against_measurements": "This method missed its check: for six elements, differences between mean shifts were 0.32 V off, where 0.25 was allowed and predicting no change gives 0.44. That supports a large change's direction, and not its size. The other quantities are unchecked. No measured shift was compared for Ga. No measured shift was compared for Ge.", "limits": "There is no silicon channel, gate metal or fixed charge, and the layer was put at the interface by hand. The potentials have no explicit long-range electrostatics. PET-MAD's energies favour large dipoles more than r²SCAN's do, so it probably exaggerates differences between layers. The slab's free faces can set its gap. The melt's height is fixed by an assumed volume for each oxide, which the added thickness mostly repeats.", "note": "This is one small glass. Its step scatters from glass to glass by 0.6 to 1.2 V, depending on the layer, so only the mean of many is a prediction. A state's shares are as the DFT code divides it among the atoms, and another division would give other shares.", "zero_of_the_shifts": "The blank only adds HfO₂ to HfO₂, which should shift nothing, yet its vacuum step lies 0.26 ± 0.05 V from that of the stack with no layer, for an unknown cause. So the zero of these shifts is unsure by about that much, and those from the blank were mostly more negative than the measured ones.", "threshold_shift_of_all_cells_V": {"mean": 0.175, "standard_error": 0.072, "cells": 128, "mean_from_the_stack_with_no_layer": 0.44}, "r2SCAN": {"vacuum_step_hafnia_less_silica_eV": -1.735, "slab_gap_eV": 4.305, "highest_filled_state_shares": {"O": 0.95, "Si": 0.0, "Hf": 0.03, "Ge": 0.0, "Ga": 0.01}, "lowest_empty_state_shares": {"O": 0.53, "Si": 0.01, "Hf": 0.3, "Ge": 0.07, "Ga": 0.08}, "threshold_shift_V": 0.37, "largest_force_left_eV_per_angstrom": 0.103, "dopants": {"Ga": {"effective_coordination_number": 4.14, "oxygen_bond_angstrom": 1.86, "share_of_its_oxygens_on_Si": 0.3, "share_of_its_oxygens_on_Hf": 0.65}, "Ge": {"effective_coordination_number": 3.96, "oxygen_bond_angstrom": 1.755, "share_of_its_oxygens_on_Si": 0.25, "share_of_its_oxygens_on_Hf": 0.62}}, "Si_O_Si_bridges": 44, "oxygens_on_one_Si": 8, "O_O_bonds": 0}, "structure_from_the_learned_potentials": {"cell_angstrom": [10.5, 10.5, 29.0], "elements": "O O O O O Si Si O Si Si Si Si O O O O O O Si O O O Si O Si Si O Si Si O O O O O O Si O O O O Si O O O O Si Si Si O O O Si Si Si O O O O O O O Si O O O Si O O Si Si O O Hf O O O Hf Hf O O O O Hf O O Hf O O Hf O Hf O O O Hf O O O O O Hf Hf O O O O O O O Hf O O O O O O O Hf Hf Hf Hf O O O O O Hf O O Hf Hf O O Hf Hf O O Hf Hf O Hf Hf O O O Ge O O Ga O O Ga Ge Ga O O Ga O Ga O O O O Ga O", "tags": "000111011101001011000011101100111010001100010100101011000010011110001111122112112121112111222211122221122222211211121122211122222212112112111221111111111111111111111", "positions_angstrom": [[0.65, 7.372, 8.775], [7.923, 1.244, 9.004], [8.606, 9.774, 5.99], [10.271, 2.187, 13.804], [3.131, 10.462, 10.887], [8.116, 6.494, 10.042], [7.054, 9.508, 6.433], [6.884, 6.062, 10.984], [8.204, 2.792, 9.414], [5.476, 5.65, 11.673], [3.577, 5.791, 7.366], [4.626, 8.388, 13.111], [9.646, 9.429, 8.298], [1.666, 3.479, 5.438], [8.905, 7.896, 10.287], [0.365, 2.667, 7.537], [10.037, 4.391, 12.46], [2.19, 6.748, 11.241], [6.63, 6.561, 7.169], [2.725, 1.775, 7.06], [2.504, 6.864, 6.766], [7.392, 6.573, 8.613], [1.154, 1.499, 13.27], [0.904, 0.905, 11.782], [6.174, 2.829, 11.987], [6.426, 0.661, 8.741], [5.613, 0.243, 10.038], [10.255, 4.296, 10.852], [10.016, 9.482, 6.73], [9.395, 3.806, 5.666], [9.64, 2.943, 10.172], [9.325, 5.424, 10.156], [5.106, 9.797, 12.438], [0.58, 0.2, 6.547], [6.836, 2.061, 13.249], [1.262, 1.297, 7.55], [8.175, 3.65, 7.979], [7.003, 2.709, 5.739], [7.045, 3.056, 10.595], [4.148, 5.099, 10.891], [0.353, 3.848, 6.39], [1.536, 0.612, 8.978], [5.041, 6.431, 7.457], [2.338, 2.585, 13.026], [3.737, 4.37, 6.62], [2.047, 7.119, 12.828], [5.783, 1.675, 6.049], [3.136, 2.977, 6.055], [5.8, 4.318, 12.549], [4.432, 2.27, 5.322], [4.187, 1.518, 15.513], [7.929, 3.869, 6.392], [2.632, 5.441, 10.379], [1.558, 0.102, 10.533], [6.676, 9.743, 8.006], [6.801, 7.912, 6.264], [5.627, 1.62, 7.683], [6.175, 0.134, 5.607], [3.019, 8.383, 13.182], [0.434, 5.36, 7.007], [0.163, 8.031, 6.313], [10.2, 8.485, 9.501], [0.682, 9.247, 10.52], [4.816, 1.936, 11.714], [0.568, 7.548, 13.209], [0.928, 6.899, 7.22], [2.892, 5.455, 8.797], [7.207, 5.324, 6.282], [4.63, 0.375, 11.294], [10.014, 3.786, 13.971], [1.365, 4.409, 10.575], [0.793, 4.328, 14.842], [1.879, 5.589, 16.245], [1.578, 0.184, 21.665], [10.322, 8.29, 23.676], [6.81, 9.49, 19.801], [7.035, 8.015, 18.451], [3.325, 1.601, 22.149], [8.253, 1.549, 18.017], [10.391, 0.988, 19.967], [6.826, 0.231, 23.62], [1.932, 1.161, 17.402], [10.323, 6.849, 22.152], [3.316, 1.44, 19.994], [4.744, 3.846, 18.3], [8.614, 5.232, 19.475], [5.073, 7.964, 21.862], [5.119, 9.193, 17.918], [1.728, 0.273, 19.526], [6.881, 4.104, 19.797], [5.074, 9.437, 23.25], [8.585, 5.436, 21.666], [3.324, 0.232, 23.622], [8.571, 7.962, 21.864], [3.449, 2.754, 17.16], [3.28, 4.05, 15.63], [3.469, 6.826, 16.369], [6.82, 8.29, 23.678], [5.074, 2.715, 21.858], [6.826, 5.48, 23.621], [5.074, 4.187, 23.249], [1.329, 5.263, 19.561], [6.381, 0.075, 15.532], [10.327, 5.481, 23.626], [3.324, 5.482, 23.623], [3.325, 8.292, 23.676], [8.585, 0.184, 21.666], [1.576, 5.434, 21.666], [10.326, 0.23, 23.623], [3.293, 7.974, 18.273], [7.859, 4.371, 17.566], [8.574, 2.713, 21.863], [10.243, 4.12, 19.501], [8.872, 9.216, 18.336], [2.608, 5.864, 13.742], [1.574, 7.962, 21.865], [1.546, 6.643, 18.026], [10.334, 7.884, 17.769], [3.323, 6.852, 22.151], [6.822, 6.851, 22.152], [1.574, 9.437, 23.251], [0.13, 6.82, 15.984], [6.872, 6.645, 20.035], [5.334, 8.286, 14.573], [5.079, 0.188, 21.665], [10.326, 3.04, 23.673], [8.575, 9.436, 23.251], [6.822, 3.041, 23.675], [1.577, 2.712, 21.862], [1.577, 4.186, 23.25], [8.488, 0.315, 19.487], [3.326, 3.04, 23.675], [6.915, 7.89, 16.451], [5.23, 5.359, 19.554], [6.823, 1.603, 22.15], [10.381, 6.668, 19.99], [5.019, 1.312, 17.91], [8.578, 4.186, 23.25], [5.054, 0.061, 19.583], [6.694, 1.464, 20.031], [6.694, 2.697, 18.28], [10.326, 1.599, 22.149], [5.075, 5.437, 21.664], [2.038, 4.204, 17.836], [8.603, 8.73, 14.117], [1.662, 10.406, 16.088], [3.407, 9.361, 19.778], [5.283, 6.73, 18.089], [5.324, 6.875, 16.028], [3.346, 6.399, 19.884], [8.663, 4.201, 14.713], [10.183, 8.114, 14.661], [7.387, 4.414, 15.865], [5.947, 1.73, 14.786], [0.256, 9.332, 16.127], [6.512, 2.885, 16.101], [4.758, 10.432, 16.486], [1.601, 0.433, 14.419], [2.526, 4.057, 13.948], [3.111, 9.47, 16.457], [6.205, 5.498, 15.267], [5.071, 7.035, 12.367], [1.334, 9.058, 18.545], [7.115, 8.979, 15.004], [8.667, 6.73, 18.125]]}, "structure_after_r2SCAN": {"cell_angstrom": [10.5, 10.5, 29.0], "elements": "O O O O O Si Si O Si Si Si Si O O O O O O Si O O O Si O Si Si O Si Si O O O O O O Si O O O O Si O O O O Si Si Si O O O Si Si Si O O O O O O O Si O O O Si O O Si Si O O Hf O O O Hf Hf O O O O Hf O O Hf O O Hf O Hf O O O Hf O O O O O Hf Hf O O O O O O O Hf O O O O O O O Hf Hf Hf Hf O O O O O Hf O O Hf Hf O O Hf Hf O O Hf Hf O Hf Hf O O O Ge O O Ga O O Ga Ge Ga O O Ga O Ga O O O O Ga O", "tags": "000111011101001011000011101100111010001100010100101011000010011110001111122112112121112111222211122221122222211211121122211122222212112112111221111111111111111111111", "positions_angstrom": [[0.65, 7.372, 8.775], [7.923, 1.244, 9.004], [8.606, 9.774, 5.99], [10.327, 2.293, 13.789], [3.123, 10.541, 10.908], [8.133, 6.516, 10.032], [7.054, 9.508, 6.433], [6.917, 6.114, 11.005], [8.216, 2.798, 9.396], [5.5, 5.716, 11.674], [3.577, 5.791, 7.366], [4.663, 8.488, 13.065], [9.646, 9.429, 8.298], [1.666, 3.479, 5.438], [8.924, 7.909, 10.291], [0.365, 2.667, 7.537], [10.099, 4.468, 12.406], [2.236, 6.806, 11.198], [6.63, 6.561, 7.169], [2.725, 1.775, 7.06], [2.504, 6.864, 6.766], [7.392, 6.573, 8.613], [1.191, 1.638, 13.176], [0.878, 0.996, 11.726], [6.201, 2.908, 11.925], [6.426, 0.661, 8.741], [5.599, 0.261, 10.024], [10.276, 4.327, 10.803], [10.016, 9.482, 6.73], [9.395, 3.806, 5.666], [9.646, 2.958, 10.166], [9.331, 5.434, 10.099], [5.137, 9.895, 12.404], [0.58, 0.2, 6.547], [6.933, 2.147, 13.143], [1.262, 1.297, 7.55], [8.175, 3.65, 7.979], [7.003, 2.709, 5.739], [7.036, 3.134, 10.524], [4.176, 5.159, 10.888], [0.353, 3.848, 6.39], [1.536, 0.612, 8.978], [5.041, 6.431, 7.457], [2.327, 2.756, 12.874], [3.737, 4.37, 6.62], [2.078, 7.237, 12.76], [5.783, 1.675, 6.049], [3.136, 2.977, 6.055], [5.812, 4.374, 12.539], [4.432, 2.27, 5.322], [4.282, 1.714, 15.402], [7.929, 3.869, 6.392], [2.654, 5.472, 10.372], [1.553, 0.136, 10.531], [6.676, 9.743, 8.006], [6.801, 7.912, 6.264], [5.627, 1.62, 7.683], [6.175, 0.134, 5.607], [3.057, 8.489, 13.134], [0.434, 5.36, 7.007], [0.163, 8.031, 6.313], [10.218, 8.498, 9.503], [0.695, 9.271, 10.522], [4.837, 2.018, 11.677], [0.593, 7.68, 13.085], [0.928, 6.899, 7.22], [2.892, 5.455, 8.797], [7.207, 5.324, 6.282], [4.627, 0.459, 11.276], [10.091, 3.897, 13.924], [1.383, 4.45, 10.544], [0.866, 4.437, 14.796], [2.011, 5.798, 16.093], [1.734, 0.437, 21.507], [10.478, 8.542, 23.517], [6.965, 9.734, 19.636], [7.2, 8.247, 18.293], [3.481, 1.854, 21.991], [8.379, 1.772, 17.847], [10.54, 1.232, 19.814], [6.983, 0.484, 23.462], [2.046, 1.37, 17.271], [10.479, 7.102, 21.994], [3.458, 1.688, 19.832], [4.875, 4.057, 18.192], [8.744, 5.46, 19.327], [5.23, 8.217, 21.704], [5.248, 9.387, 17.78], [1.874, 0.508, 19.373], [7.028, 4.335, 19.673], [5.231, 9.69, 23.092], [8.742, 5.689, 21.508], [3.481, 0.485, 23.463], [8.728, 8.215, 21.706], [3.577, 2.963, 17.053], [3.397, 4.227, 15.501], [3.606, 7.027, 16.259], [6.977, 8.543, 23.52], [5.23, 2.968, 21.7], [6.982, 5.733, 23.463], [5.231, 4.44, 23.091], [1.475, 5.502, 19.41], [6.475, 0.262, 15.414], [10.484, 5.734, 23.467], [3.481, 5.735, 23.465], [3.482, 8.545, 23.518], [8.742, 0.437, 21.508], [1.733, 5.687, 21.508], [10.483, 0.483, 23.465], [3.398, 8.205, 18.131], [7.95, 4.61, 17.428], [8.731, 2.966, 21.705], [10.382, 4.374, 19.348], [9.032, 9.445, 18.203], [2.605, 6.005, 13.727], [1.73, 8.215, 21.707], [1.685, 6.864, 17.872], [10.474, 8.095, 17.642], [3.479, 7.105, 21.992], [6.978, 7.104, 21.994], [1.731, 9.69, 23.093], [0.263, 7.022, 15.851], [7.022, 6.891, 19.886], [5.412, 8.452, 14.503], [5.236, 0.441, 21.507], [10.483, 3.293, 23.515], [8.731, 9.689, 23.093], [6.979, 3.294, 23.516], [1.734, 2.966, 21.703], [1.733, 4.439, 23.092], [8.646, 0.557, 19.319], [3.483, 3.293, 23.517], [7.091, 8.098, 16.301], [5.383, 5.584, 19.401], [6.98, 1.856, 21.992], [10.542, 6.925, 19.836], [5.16, 1.517, 17.772], [8.734, 4.439, 23.092], [5.21, 0.279, 19.432], [6.84, 1.703, 19.882], [6.82, 2.921, 18.148], [10.482, 1.852, 21.991], [5.232, 5.69, 21.506], [2.19, 4.42, 17.718], [8.711, 8.978, 13.982], [1.767, 10.61, 15.97], [3.55, 9.604, 19.633], [5.475, 6.912, 17.922], [5.466, 7.079, 15.931], [3.502, 6.647, 19.732], [8.733, 4.367, 14.606], [10.258, 8.297, 14.539], [7.464, 4.624, 15.736], [6.04, 1.914, 14.687], [0.37, 9.534, 16.001], [6.58, 3.102, 15.984], [4.861, 10.627, 16.359], [1.747, 0.597, 14.295], [2.575, 4.172, 13.863], [3.215, 9.674, 16.348], [6.309, 5.713, 15.112], [5.085, 7.111, 12.35], [1.471, 9.281, 18.421], [7.206, 9.185, 14.848], [8.819, 6.95, 17.976]]}, "run_times": ["melt and quench of 2 cells with the learned potential PET-MAD, 64 runs (165 atoms): 2,608 to 5,691 s each on 4 vCPUs (AMD EPYC, Intel Xeon).", "r²SCAN relaxation, 128 runs (165 atoms): 103 to 816 s each on 16 vCPUs (AMD EPYC, Intel Xeon).", "HSE06 single point, 4 runs (165 atoms): 396 to 759 s each on 16 vCPUs (AMD EPYC)."]}